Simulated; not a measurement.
{"conductor": "NiSi (MnP type)", "space_group": "Pnma", "boundary": "(101) twin boundary", "disorientation_deg": 85, "guest": "P in place of Ni", "series": ["The resistance that guests add to the (101) twin boundary of NiSi (MnP type)", "The resistance that P adds to conductors' grain boundaries"], "method": "Landauer transmission at zero bias between two semi-infinite perfect crystals, from plane-wave PAW DFT in our DFT code, in r²SCAN, PBEsol and LAK (the meta-GGA of Lebeda, Aschebrock and Kümmel), all on one structure. The junction's potential comes from a slab of 212 atoms, with about 15 Å or more of each crystal, k-points that span 38 Å or more, a Gaussian smearing of 0.1 eV and no search for lower electronic states. Each crystal's potential comes from a bulk run of its own. The plane waves fade out smoothly around 480 eV in r²SCAN, 360 eV in PBEsol and 570 eV in LAK. The conductance per area, G, is averaged over the electrons' energies at 300 K, with the atoms at rest, and is summed over 580 inequivalent k-points in r²SCAN, which the program refined. With G₁ and G₂ the perfect crystals' ballistic conductances, the specific resistance is 1/G − (1/G₁ + 1/G₂)/2, a formula that takes the arriving electrons' directions to be randomised. 1 fΩ m² is 10⁻¹⁵ Ω m². Those sizes and methods are of the cell with 1.98 guests per nm². The clean boundary has the same cutoffs, in its own repeat.", "structure_found_by": "The clean boundary is flat, ordered and at 0 K. 978 trials on interatomic potentials, ranked by the learned potential PET-MAD, proposed its forms, at the crystal's own composition. r²SCAN relaxed the best in a periodic bicrystal, whose boundaries are about 13 Å apart, and this is the lowest that ended soundly, or the simplest that ties with it. It was then set between two perfect crystals at r²SCAN's lattice, which were held at the offset of that bicrystal's grains, and r²SCAN relaxed the 20 Å between them again, in a slab with about 7 Å or more of each. At 0.99 guests per nm², a learned potential proposed the guest's sites, r²SCAN relaxed 8 of them, and the lowest sound one was taken. Each denser cell starts from that site in a smaller repeat, with no new search, so it needn't be the lowest form at its coverage, and whether it would form wasn't calculated. Every cell was relaxed as a bicrystal with guests at one of its two boundaries, whose grains could part and slide, and then between perfect crystals as the clean one was. The guests are an ordered array, and not a random one. The dilute guest had no moment over 0.1 μB, so no cell has spin.", "tests": "On 15 ordered grain boundaries in 11 conductors, 25 Å of each crystal in the slab changed the resistance by at most 0.5%. Relaxing a region about 10 Å thicker around each of those boundaries changed its resistance by at most 2%. As a second code, SIESTA with TBtrans repeated 200 of our smaller ordered boundaries in PBEsol, on the same structures and by the same formula. Of those, 95 had a guest, and 183 were drawn at random. It gave no result on 2 more. Our DFT code's whole resistance differed from SIESTA's by a median 1.3%, and by at most 20%. In seven null tests, in which the guest was the host's own atom in a shaken supercell, the resistance came within 1.5% of the clean boundary's, and our margin for a real change is twice that. Without the refined run, what the guests add in the main method moved by a median 0.2% of the clean boundary's resistance, and by at most 3%, in 51 cells of 19 cases. A null test at copper's coherent twin was then 3.6% off, so without that run the margin is 7% at a boundary that reflects under a tenth.", "lab_check": "We found no usable measurement of what a known amount of an impurity adds to a boundary's resistance. On elemental metals' clean boundaries this method missed its lab check, as in earlier studies, since real polycrystals resisted up to several times as much.", "doubts": ["Some of these results are doubtful; see the notes after them."], "the_dilute_site": {"about": "In r²SCAN, PBEsol and RPBE, on r²SCAN's structures, scaled to each method's lattice, at a fixed length and at 0 K. A negative energy favours the boundary over the guest's lowest such site in the bulk. In 20 tests, twice the area moved such an energy by about 0.04 eV on average (3 to 6% of the mean size), and by 0.2 eV at most. The lab check above isn't of these energies.", "sort": "in place of Ni", "distance_from_the_boundary's_plane_A": 0.08}, "by_coverage": [{"guests_per_nm2": 0.99, "guests'_spacing_along_their_rows_and_between_those_A": [10.1, 10.0], "doubts": ["Some of these results are doubtful; see the notes after them."], "results": {"r²SCAN": {"specific_resistance_fOhm_m2": 1.63, "conductance_per_fOhm_m2": 0.3095, "perfect_crystal's_ballistic_conductance_per_fOhm_m2": 0.624, "percent_of_channels_reflected": 50.4, "program's_estimate_of_the_k_sum's_error_in_the_conductance_percent": 0.8}, "PBEsol": {"specific_resistance_fOhm_m2": 1.54, "conductance_per_fOhm_m2": 0.3203, "perfect_crystal's_ballistic_conductance_per_fOhm_m2": 0.632, "percent_of_channels_reflected": 49.3, "program's_estimate_of_the_k_sum's_error_in_the_conductance_percent": 0.9}, "LAK": {"specific_resistance_fOhm_m2": 1.72, "conductance_per_fOhm_m2": 0.2994, "perfect_crystal's_ballistic_conductance_per_fOhm_m2": 0.618, "percent_of_channels_reflected": 51.5, "program's_estimate_of_the_k_sum's_error_in_the_conductance_percent": 0.8}}, "clean_boundary's_specific_resistance_fOhm_m2": {"r²SCAN": 1.67, "PBEsol": 1.61, "LAK": 1.75}, "added_resistance_fOhm_m2": {"r²SCAN": -0.05, "PBEsol": -0.07, "LAK": -0.03}, "added_as_percent_of_the_clean": {"r²SCAN": -3, "PBEsol": -4, "LAK": -2}, "agreement": "The change is within our margin of 3% in some of the methods.", "in_r²SCAN": {"guest's_neighbours_within_1.25_times_its_shortest_bonds_A": {"Ni": [2.2, 2.23, 2.3, 2.53], "Si": [2.46, 2.47, 2.68]}, "widening_over_the_clean_boundary_A": 0.04, "grains'_slide_from_the_start_A": 0.02, "largest_change_in_a_distance_under_3.5_A_from_the_start_A": 0.02, "guest's_Bader_charge_e": -0.63}, "notes_on_the_results": {"doubts": ["In r²SCAN and PBEsol and LAK this cell or the clean one lacks the second, refined self-consistent run, so their difference is less sure."]}}, {"guests_per_nm2": 1.98, "guests'_spacing_along_their_rows_and_between_those_A": [6.7, 7.6], "doubts": ["Some of these results are doubtful; see the notes after them."], "results": {"r²SCAN": {"specific_resistance_fOhm_m2": 1.45, "conductance_per_fOhm_m2": 0.3281, "perfect_crystal's_ballistic_conductance_per_fOhm_m2": 0.625, "percent_of_channels_reflected": 47.5, "program's_estimate_of_the_k_sum's_error_in_the_conductance_percent": 0.7}, "PBEsol": {"specific_resistance_fOhm_m2": 1.39, "conductance_per_fOhm_m2": 0.3365, "perfect_crystal's_ballistic_conductance_per_fOhm_m2": 0.633, "percent_of_channels_reflected": 46.9, "program's_estimate_of_the_k_sum's_error_in_the_conductance_percent": 0.8}, "LAK": {"specific_resistance_fOhm_m2": 1.51, "conductance_per_fOhm_m2": 0.3201, "perfect_crystal's_ballistic_conductance_per_fOhm_m2": 0.619, "percent_of_channels_reflected": 48.3, "program's_estimate_of_the_k_sum's_error_in_the_conductance_percent": 0.7}}, "clean_boundary's_specific_resistance_fOhm_m2": {"r²SCAN": 1.67, "PBEsol": 1.61, "LAK": 1.75}, "added_resistance_fOhm_m2": {"r²SCAN": -0.23, "PBEsol": -0.21, "LAK": -0.24}, "added_as_percent_of_the_clean": {"r²SCAN": -14, "PBEsol": -13, "LAK": -14}, "agreement": "All 3 methods with a value have it lower the resistance, by 13% to 14%.", "in_r²SCAN": {"guest's_neighbours_within_1.25_times_its_shortest_bonds_A": {"Ni": [2.21, 2.23, 2.27, 2.58], "Si": [2.34, 2.34, 2.71]}, "widening_over_the_clean_boundary_A": 0.05, "grains'_slide_from_the_start_A": 0.1, "largest_change_in_a_distance_under_3.5_A_from_the_start_A": 0.25, "guest's_Bader_charge_e": -0.82}, "notes_on_the_results": {"doubts": ["In r²SCAN and PBEsol and LAK this cell or the clean one lacks the second, refined self-consistent run, so their difference is less sure."]}}], "the_boundary": {"about": "In r²SCAN, for the clean boundary in the periodic bicrystal. A bond joins unlike atoms within 2.94 Å. An atom is disturbed if its neighbours lie, as a root mean square, over a tenth of the shortest bond from their places in either grain.", "lattice_constants_A": [5.111, 3.345, 5.569], "energy_J_m2": 0.573, "excess_volume_A3_per_A2": 0.15, "repeat's_area_A2": 50.6, "the_boundary's_plane_is": "a glide plane", "disturbed_atoms_per_nm2": 39.6, "net_bonds_missing_per_nm2": 7.9, "shortest_distances_A": {"bicrystal": {"Ni–Ni": 2.54, "Ni–Si": 2.23, "Si–Si": 2.62}, "bulk": {"Ni–Ni": 2.64, "Ni–Si": 2.26, "Si–Si": 2.65}}}, "structure_at_1.98_guests_per_nm2": {"guest's_place_among_the_atoms_between_counted_from_0": 41, "repeat_in_the_plane_A": [[6.6893, 0.0, 0.0], [0.0, 7.5588, 0.0]], "lower_crystal": {"fills_the_heights_below_A": 3.578, "vectors_A": [[3.3447, 0.0, 0.0], [0.0, 7.5588, 0.0], [0.0, -3.4559, 3.7655]], "atoms_A": [["Ni", 2.506, 4.366, 5.528], ["Ni", 4.179, 0.64, 5.47], ["Ni", 4.179, -0.587, 7.813], ["Ni", 2.506, 3.139, 7.87], ["Si", 2.506, 1.29, 3.892], ["Si", 4.179, 2.849, 6.311], ["Si", 4.179, 2.489, 9.448], ["Si", 2.506, 0.929, 7.029]]}, "atoms_between_A": [["Si", 2.506, 1.289, 3.891], ["Si", 5.85, 1.289, 3.891], ["Ni", 4.178, 2.867, 4.051], ["Ni", 0.834, 2.865, 4.052], ["Ni", 2.506, 6.594, 4.11], ["Ni", 5.85, 6.594, 4.106], ["Ni", 4.178, 0.637, 5.472], ["Ni", 0.831, 0.638, 5.475], ["Ni", 2.505, 4.364, 5.529], ["Ni", 5.85, 4.363, 5.527], ["Si", 4.178, 5.941, 5.684], ["Si", 0.833, 5.942, 5.681], ["Si", 4.18, 2.848, 6.314], ["Si", 0.833, 2.848, 6.318], ["Si", 2.506, 0.922, 7.036], ["Si", 5.849, 0.926, 7.042], ["Si", 5.844, 5.389, 7.647], ["Si", 2.509, 5.381, 7.673], ["Ni", 4.176, 6.968, 7.809], ["Ni", 0.833, 6.967, 7.814], ["Ni", 2.511, 3.131, 7.877], ["Ni", 5.849, 3.128, 7.885], ["Ni", 0.794, 4.774, 9.204], ["Ni", 4.214, 4.749, 9.234], ["Ni", 2.515, 0.909, 9.295], ["Ni", 5.843, 0.934, 9.306], ["Si", 0.842, 2.485, 9.437], ["Si", 4.171, 2.486, 9.472], ["Si", 4.198, 6.933, 10.055], ["Si", 0.818, 6.981, 10.079], ["Si", 2.48, 5.08, 10.729], ["Si", 5.867, 5.054, 10.94], ["Ni", 0.871, 3.573, 11.427], ["Si", 2.463, 1.951, 11.463], ["Si", 5.901, 2.02, 11.485], ["Ni", 4.14, 3.534, 11.515], ["Ni", 5.819, 7.273, 11.582], ["Ni", 2.551, 7.241, 11.584], ["Ni", 2.262, 5.048, 13.029], ["Si", 0.825, 6.897, 13.031], ["Si", 4.176, 6.922, 13.113], ["P", 4.417, 4.61, 13.421], ["Si", 4.179, 2.283, 13.51], ["Si", 0.862, 3.108, 13.618], ["Ni", 6.066, 1.16, 13.683], ["Ni", 2.281, 1.153, 13.698], ["Ni", 5.681, 3.586, 15.011], ["Ni", 2.687, 3.559, 15.02], ["Ni", 0.769, 7.373, 15.241], ["Ni", 4.175, 7.457, 15.25], ["Si", 2.468, 5.881, 15.253], ["Si", 5.814, 5.85, 15.379], ["Si", 2.467, 1.371, 15.943], ["Si", 5.835, 1.403, 15.956], ["Si", 0.824, 3.311, 16.54], ["Si", 4.169, 3.245, 16.717], ["Si", 4.151, 6.349, 17.275], ["Si", 0.825, 6.374, 17.291], ["Ni", 2.478, 4.785, 17.396], ["Ni", 5.841, 4.78, 17.436], ["Ni", 0.814, 1.101, 17.496], ["Ni", 4.145, 1.06, 17.518], ["Ni", 2.485, 7.009, 18.844], ["Ni", 5.832, 7.009, 18.851], ["Ni", 0.813, 3.295, 18.876], ["Ni", 4.155, 3.289, 18.936], ["Si", 2.476, 1.711, 19.079], ["Si", 5.833, 1.708, 19.069], ["Si", 2.48, 4.803, 19.679], ["Si", 5.835, 4.801, 19.701], ["Si", 0.814, 6.729, 20.414], ["Si", 4.159, 6.727, 20.412], ["Si", 0.812, 2.268, 21.031], ["Si", 4.157, 2.256, 21.056], ["Ni", 5.835, 0.687, 21.202], ["Ni", 2.481, 0.684, 21.201], ["Ni", 0.817, 4.516, 21.247], ["Ni", 4.153, 4.514, 21.251], ["Ni", 5.83, 2.916, 22.62], ["Ni", 2.483, 2.915, 22.62], ["Ni", 0.813, 6.743, 22.676], ["Ni", 4.157, 6.744, 22.673], ["Si", 5.83, 5.168, 22.836], ["Si", 2.485, 5.168, 22.839]], "upper_crystal": {"fills_the_heights_above_A": 23.15, "vectors_A": [[-3.3447, 0.0, 0.0], [0.0, -7.5588, 0.0], [0.0, 3.4559, 3.7655]], "atoms_A": [["Ni", 7.502, 3.291, 18.915], ["Ni", 5.829, 7.017, 18.857], ["Ni", 5.829, 8.244, 21.2], ["Ni", 7.502, 4.518, 21.258], ["Si", 7.502, 6.367, 17.279], ["Si", 5.829, 4.808, 19.698], ["Si", 5.829, 5.168, 22.836], ["Si", 7.502, 6.727, 20.417]]}}, "notes_on_the_results": {"doubts": ["Few or none of the search's random starts led straight to this form, so a lower one may well exist."]}, "run_times": ["r²SCAN relaxation between two leads, in our DFT code (148 atoms): 13 s on one H200.", "r²SCAN relaxation of a bicrystal and its third vector, in our DFT code, 4 runs (112 to 224 atoms): 32 to 613 s each on 32 vCPUs (AMD EPYC, AMD EPYC 9755, Intel Xeon).", "r²SCAN relaxation between two leads, in our DFT code, 2 runs (148 to 296 atoms): 379 to 700 s each on 32 vCPUs (AMD EPYC 9755).", "r²SCAN transmission in our DFT code (424 atoms): 593 s on one H100.", "PBEsol transmission in our DFT code (424 atoms): 595 s on one H100.", "LAK transmission in our DFT code (424 atoms): 862 s on one H100.", "r²SCAN transmission in our DFT code, 2 runs (212 atoms): 3,014 to 3,084 s each on 32 vCPUs (Intel Xeon).", "PBEsol transmission in our DFT code, 2 runs (212 atoms): 2,930 to 3,132 s each on 32 vCPUs (AMD EPYC 9755, Intel Xeon).", "LAK transmission in our DFT code, 2 runs (212 atoms): 4,368 to 10,510 s each on 32 vCPUs (AMD EPYC 9755, Intel Xeon)."]}